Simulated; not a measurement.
{"formula": "Tl2B12H12", "space_group": "Fm-3", "property": "electronic permittivity and Born charges", "method": {"name": "HSE06 perturbation theory, with the ions held, on the structure from r²SCAN", "program": "dft", "known_error": "In our tests of HSE06 on 19 crystals without moments, the electronic permittivity was typically 2% from the measured one, and at worst 35% too low."}, "notes": ["The indices and the reflectance, at normal incidence, hold well below the gap and above the vibrations, and the polarisability is by Clausius and Mossotti's relation.", "Tensors have x along a and y in the plane of a and b, and a Born tensor is that of the atom at its site's listed position, with a row for each direction of the field.", "The structure's stability wasn't tested in HSE06.", "The values leave out spin–orbit coupling.", "The remaining notes are on the crystal's structure and ground state.", "The gap in r²SCAN is typically 20 to 30% too narrow, by our tests.", "With spin–orbit coupling a gap in r²SCAN is usually too narrow, so it needn't be nearer the real one than the gap without."], "structure": {"cell": {"a": 10.707}, "sites": [["Tl", "8c", 0.25, 0.25, 0.25], ["B", "48h", 0, 0.0825, 0.1344], ["H", "48h", 0, 0.1399, 0.2306]], "relaxed_in": "r²SCAN", "starting_structure": "a calculated one from the Materials Project"}, "values": {"electronic_permittivity": 3.1, "refractive_index": 1.76, "principal_refractive_indices": [1.76, 1.76, 1.76], "birefringence": 0.0, "reflectance_below_the_gap": 0.076, "electronic_polarisability_Å3_per_formula_unit": 30.1, "electronic_permittivity_tensor": [[3.1, 0, 0], [0, 3.1, 0], [0, 0, 3.1]], "born_charges_e": [{"site": "Tl", "mean": 1.83}, {"site": "B", "mean": 0.0, "tensor": [[-0.28, 0, 0], [0, 0.05, 0.3], [0, 0.15, 0.23]]}, {"site": "H", "mean": -0.3, "tensor": [[-0.2, 0, 0], [0, -0.28, -0.31], [0, -0.2, -0.43]]}]}, "ground_state": {"method": "r²SCAN", "program": "dft", "energy_above_hull_meV_per_atom": 0, "magnetic_order": "none"}, "run_times": {"this_property": ["HSE06 single point (26 atoms, 2×2×2 k-mesh): 7 s on 16 vCPUs (AMD EPYC).", "HSE06 DFPT permittivity and Born charges with their ground state (26 atoms, 2×2×2 k-mesh, further k-points of its own for the field's response): 23 s on 16 vCPUs (AMD EPYC).", "Together these used 8.0 vCPU-minutes."]}}